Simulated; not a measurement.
{"formula": "LaAgTiO4", "space_group": "P4/nmm", "property": "vacancy", "of": {"defect": "Ti vacancy", "charge": 0}, "method": {"name": "r²SCAN supercell, relaxed in a fixed cell", "program": "dft", "known_error": "In 25 pure metals the vacancy's energy was 0.3 eV from the measured one on average and up to 1.1 eV off, and five vacancies other than O's in compounds with a gap were 0.2 to 1.1 eV too low; no alloy or metallic compound was checked, and of magnetic compounds only two oxides, whose O vacancies were 0.3 and 0.9 eV too high."}, "notes": ["Only the neutral defect was calculated, though in a crystal with a gap a charged one may cost less.", "The remaining notes are on the crystal's structure and ground state.", "r²SCAN puts Cu's and Ag's filled d levels too high, so such a compound's gap is typically 0.8 to 1.5 eV too narrow, and can close."], "caution": "Some of these results are doubtful; see the notes after them.", "values": {"formation_energy_with_its_atom_put_in_its_element_eV": null, "element_as": null, "change_of_net_moment_muB": null}, "structure": {"origin_choice": 2, "cell": {"a": 3.717, "c": 13.532}, "sites": [["Ag", "2c", 0.25, 0.25, 0.0759], ["La", "2c", 0.25, 0.25, 0.3923], ["Ti", "2c", 0.25, 0.25, 0.7739], ["O", "2c", 0.25, 0.25, 0.5692], ["O", "2c", 0.25, 0.25, 0.9046], ["O", "4f", 0.75, 0.25, 0.2649]], "relaxed_in": "r²SCAN", "starting_structure": "a measured one from the Crystallography Open Database"}, "ground_state": {"method": "r²SCAN", "program": "dft", "energy_above_hull_meV_per_atom": 83, "magnetic_order": "none"}, "notes_on_the_results": {"notes": ["Those differ slightly, which adds to the error of any difference between the runs, and can by itself fail a check.", "Its energy isn't settled. Of the 76 atoms over 5.1 Å away, it moves 4 by more than the 0.5 Å that is allowed. The largest such move is Ag's 1.31 Å, so the supercell may be too small for it, or the crystal unstable. In a supercell of 112 atoms that repeats every 10.5 Å, the calculation gave 11.70 eV for the vacancy, against ω-Ti (space group P6/mmm, lower in r²SCAN than its usual form). The vacancy is set against the supercell relaxed without it, which lies 0.03 eV under the undistorted crystal. A lone vacancy's energy in this crystal may be very different, so nothing here counts as a value. A learned potential (PET-OMat) gave DFT its first guess. Seven further starting structures for DFT had a new bond or two between the vacancy's anions, or one anion moved into the empty site. Those gave no clearly lower form."]}, "run_times": {"this_property": ["The learned potential PET-OMat, relaxations of a supercell with a vacancy (111 atoms, 1 defect position): 4.2 min on 16 vCPUs (AMD EPYC).", "r²SCAN relaxation in a fixed cell, 13 runs (4 k-points): from 61 s (111 atoms, 12 steps) to 4.2 min (111 atoms, 41 steps) on 16 vCPUs (AMD EPYC), summing to 28 min.", "r²SCAN single point, 24 runs: from 38 s to 2.4 min (both of those: 111 atoms, 4 k-points, spin-polarised) on 16 vCPUs (AMD EPYC), summing to 26 min.", "r²SCAN single point, 3 runs: from 8 s (14 atoms, 32 k-points) to 81 s (111 atoms, 4 k-points) on 4 vCPUs (AMD EPYC), summing to 1.7 min.", "r²SCAN single point, 2 runs (111 atoms, 4 k-points, spin-polarised): 2.8 to 3.2 min each on 16 vCPUs (AMD EPYC).", "Together these used 17 vCPU-hours.", "Its runs, timed or not, include those on the perfect crystal, but not any shared ones behind its element's energy."]}}